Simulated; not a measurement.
{"formula": "La2Pd4AuSn3", "space_group": "P-4m2", "property": "Mössbauer parameters", "of": {"nucleus": "119Sn"}, "method": {"name": "r²SCAN", "program": "dft", "known_error": "In our tests its isomer shifts missed 27 measured ones by 0.12 mm/s on average, and its splittings were typically a quarter off, and too large for tin(II)."}, "notes": ["The parameters are for atoms at rest. Velocities are for the γ ray of 23.87 keV. The splitting has the sign of eQVzz, for the excited level's tabulated quadrupole moment Q of −132 mb (Stone, IAEA, INDC(NDS)-0833, 2021). A site's number counts its element's sites in the structure's order.", "The isomer shift is against CaSnO₃ or SnO₂, from the density at the nucleus by a straight line that is fitted to the measured shifts of 27 sites. How well it ranks similar crystals hasn't been tested.", "Spin–orbit coupling is left out, which can move the gradients at and beside Au and Sn. In our tests it moved some heavy elements' by next to nothing, and Bi's in Bi₂Se₃ by over half.", "Where the asymmetry is near 1, the signs and Vzz's axis say little."], "structure": {"cell": {"a": 4.562, "c": 10.754}, "sites": [["La", "2g", 0, 0.5, 0.2571], ["Pd", "1a", 0, 0, 0], ["Pd", "1b", 0.5, 0.5, 0], ["Pd", "2g", 0, 0.5, 0.6345], ["Au", "1c", 0.5, 0.5, 0.5], ["Sn", "1d", 0, 0, 0.5], ["Sn", "2g", 0, 0.5, 0.8745]], "relaxed_in": "r²SCAN", "starting_structure": "a calculated one from the Alexandria database"}, "values": {"sites": {"Sn1": {"isomer_shift_mm_per_s": 1.86, "quadrupole_splitting_mm_per_s": 0.81, "Vzz_1e21_V_per_m2": -9.82, "asymmetry": 0, "Vzz_axis": "along c"}, "Sn2": {"isomer_shift_mm_per_s": 1.7, "quadrupole_splitting_mm_per_s": -0.1, "Vzz_1e21_V_per_m2": 1.07, "asymmetry": 0.88, "Vzz_axis": "at right angles to c"}}, "mean_isomer_shift_mm_per_s": 1.76}, "ground_state": {"method": "r²SCAN", "program": "dft", "energy_above_hull_meV_per_atom": 35, "magnetic_order": "none"}, "notes_on_the_results": {"notes": ["At Sn2, a coarser mesh of k-points changes the quadrupole splitting by 0.01 mm/s.", "By Löwdin's projections, Sn1's valence shell holds 1.44 s and 2.98 p electrons, of which the p orbital along the axis of Vzz holds 1.03 electrons, and the two across it 0.98 each on average; Sn2's valence shell holds 1.38 s and 2.91 p electrons, of which the p orbital along the axis of Vzz holds 0.97 electrons, and the two across it 0.97 each on average. These counts move charge from anions to cations, so they compare only between sites with like neighbours, and to about 0.03 electron. In our tests an imbalance of under 0.2 electron followed the gradient poorly. In a few test crystals an s electron was worth about +3.6 mm/s of shift, and a p electron −0.4."]}, "run_times": {"this_property": ["r²SCAN single point with electric field gradients (10 atoms, 1,690 k-points): 31 s on 16 vCPUs (AMD EPYC).", "r²SCAN single point with electric field gradients (10 atoms, 784 k-points): 55 s on 4 vCPUs (AMD EPYC).", "r²SCAN single point (10 atoms, 384 k-points): 43 s on 4 vCPUs (AMD EPYC).", "Together these used 15 vCPU-minutes."]}}